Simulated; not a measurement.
{"formula": "KBaVCl6", "space_group": "P-31c", "property": "electric field gradients and quadrupole couplings", "method": {"name": "r²SCAN+U+rVV10 (U = 1 eV on V)", "program": "dft", "known_error": "In our tests on 74 crystals, none a known magnet or with a U, 83 quadrupole couplings lay typically 10% from the measured ones, but small ones can be far off, and in four salts with nearly degenerate d orbitals Fe's Mössbauer splittings were mostly 1.6 to 3 times too large."}, "notes": ["The gradients are for atoms at rest. Vzz is the tensor's principal value of largest size. A coupling is the size of eQVzz/h, for the isotope's tabulated quadrupole moment Q (Stone, IAEA, INDC(NDS)-0833, 2021).", "The gradients are those of the magnetic state, whose order, uneven filling of the orbitals or slight distortion can give a site a gradient or an asymmetry that the structure's symmetry forbids. Where it makes a site's atoms differ, the largest is given. An NQR line leaves out the hyperfine field of that order, which would split it.", "The remaining notes are on the crystal's structure and ground state.", "In our tests on five chlorides and bromides, the gap in r²SCAN with a U was up to 1.5 eV too narrow.", "r²SCAN+U+rVV10 can choose the wrong magnetic order, or give one to a crystal that really has none."], "caution": "The crystal's structure or ground state is in some doubt; see the notes after the results.", "structure": {"cell": {"a": 7.354, "c": 11.377}, "sites": [["K", "2b", 0, 0, 0], ["Ba", "2c", "1/3", "2/3", 0.25], ["V", "2d", "2/3", "1/3", 0.25], ["Cl", "12i", 0.0675, 0.3984, 0.6288]], "relaxed_in": "r²SCAN+U+rVV10 (U = 1 eV on V)", "starting_structure": "a calculated one from the Alexandria database"}, "values": {"sites": {"K": {"Vzz_1e21_V_per_m2": 0.92, "asymmetry": 0.0, "isotope": "39K", "quadrupole_coupling_size_MHz": 1.34, "highest_NQR_line_MHz": 0.669}, "Ba": {"Vzz_1e21_V_per_m2": 9.22, "asymmetry": 0.0, "isotope": "137Ba", "quadrupole_coupling_size_MHz": 52.6, "highest_NQR_line_MHz": 26.3}, "V": {"Vzz_1e21_V_per_m2": 7.37, "asymmetry": 0.0, "isotope": "51V", "quadrupole_coupling_size_MHz": 9.27, "highest_NQR_line_MHz": 1.99}, "Cl": {"Vzz_1e21_V_per_m2": 8.74, "asymmetry": 0.42, "Vzz_axis": "towards a neighbouring V", "isotope": "35Cl", "quadrupole_coupling_size_MHz": 17.3, "highest_NQR_line_MHz": 8.87}}}, "ground_state": {"method": "r²SCAN+U+rVV10", "program": "dft", "energy_above_hull_meV_per_atom": 71, "magnetic_order": "ferromagnetic", "kind_of_order_is_decided_in_this_method": false}, "notes_on_the_results": {"notes": ["By Löwdin's projections, Cl's p orbital along the axis of Vzz holds 1.76 electrons, and the two across it 1.89 each on average. These counts move charge from anions to cations, so they compare only between sites with like neighbours, and to about 0.03 electron. In our tests an imbalance of under 0.2 electron followed the gradient poorly.", "The remaining notes are on the crystal's structure and ground state.", "The magnetic order is undecided, since the lowest states are too close to rank with confidence. The spins lie 7.1 Å or more apart and hardly couple, so they would be paramagnetic at all but the lowest temperatures.", "The gap depends on the order: in r²SCAN+U+rVV10 and on the same k-points, another state, with opposed spins and no net moment, has a gap that is 0.05 eV wider.", "The electrons with a U may settle in several states, and this is the lowest that a search found in this cell."]}, "run_times": {"this_property": ["r²SCAN+U+rVV10 single point with electric field gradients (18 atoms, 96 k-points, spin-polarised): 54 s on 16 vCPUs (Intel Xeon).", "r²SCAN+U+rVV10 single point (18 atoms, 96 k-points, spin-polarised): 51 s on 16 vCPUs (Intel Xeon).", "Together these used 28 vCPU-minutes."]}}